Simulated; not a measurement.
{"formula": "CaYRh2As2", "space_group": "P-3m1", "property": "optical response and colour of a metal", "method": {"name": "r²SCAN", "program": "dft", "known_error": "In our tests on 21 metals, its reflectance near 633 nm missed the measured one by 4 percentage points in the median, but by 19 to 28 in copper, TiN and AuAl₂, and in an earlier test by 38 in VN."}, "notes": ["The spectrum is that of independent particles, without local fields or spin–orbit coupling. The free electrons' damping isn't calculated, but taken as 0.1 eV. The transitions between bands are smeared by 0.1 eV, and their lifetimes, which would smooth peaks and dips, are left out.", "A reflectance is a flat surface's at normal incidence, and the colour is that of its mirror reflection in daylight. They and ε are means over polarisations. The film is free-standing and has that mean ε, and the sunlight is AM1.5G. The sphere is far smaller than the wavelength, and a value for a range is a mean over photon energy. The dip is the lowest clear local minimum from 390 to 750 nm, and its place is only rough.", "The lowest plasmon is taken as the first energy at which ε₁ rises through zero with an ε₂ under 2, or under 5 if that zero is sharp. The strongest peak of energy loss can lie far higher. Over 8 eV ε₁ often grazes zero, so the plasmon can be many eV wide, and another zero could have counted. Its energy hasn't been tested against measurement."], "values": {"unscreened_plasma_energy_of_free_electrons_eV": 5.17, "least_unscreened_plasma_energy_over_polarisations_eV": 2.57, "polarisation_of_plasmon_and_onset": "across c", "lowest_plasmon_eV": 15.84, "interband_onset_eV": null, "reflectance_percent": {"450 nm": 49, "550 nm": 46, "633 nm": 58, "650 nm": 60}, "permittivity_at_633_nm": {"ε1": -0.26, "ε2": 7.5}, "dip_in_reflectance": {"wavelength_nm": 500, "reflectance_percent": 45}, "interband_ε2": {"0.5 eV": 30, "0.75 eV": 15, "1 eV": 26, "1.25 eV": 15, "1.5 eV": 9.0, "2 eV": 7.7, "3 eV": 7.5, "5 eV": 5.8}, "plasmonic_quality_−ε1/ε2_at_633_nm": 0.03, "colour_CIELAB": {"L*": 75, "a*": 7, "b*": 0, "C*": 7}, "sunlight_absorbed_by_an_opaque_piece_percent": 42, "daylight_through_a_10_nm_film_percent": 43, "width_of_hyperbolic_range_eV": 0.93, "absorption_of_a_small_sphere_in_water_um2_per_um3": {"400 to 700 nm": 29, "700 to 1350 nm": 4.4}, "mean_interband_ε2_from_800_to_2500_nm": 18}, "structure": {"cell": {"a": 4.15, "c": 8.21}, "sites": [["Ca", "1a", 0, 0, 0], ["Y", "1b", 0, 0, 0.5], ["Rh", "2d", "1/3", "2/3", 0.2624], ["As", "2d", "1/3", "2/3", 0.7458]], "relaxed_in": "r²SCAN", "starting_structure": "a calculated one from the Alexandria database"}, "ground_state": {"method": "r²SCAN", "program": "dft", "energy_above_hull_meV_per_atom": 83, "magnetic_order": "none"}, "notes_on_the_results": {"notes": ["The free electrons' plasma energy is 5.17 eV (6.1 across c and 2.6 along c). The plasmon is given for light polarised across c, where the crystal conducts best. That polarisation's ε₁ first rises through zero at 3.22 eV, but with an ε₂ of 4.0 that is too damped to count as a plasmon. With such a loss a zero counts only if its width is under a fifth of its energy, and this one's width is 1.16 eV. The lowest zero that is sharp, or has little loss, is the plasmon at 15.84 eV.", "Up to 8 eV, the mean ε₂ of the transitions between bands has local peaks of 27 at 1.0 eV, 9.9 at 2.2 eV and 6.6 at 6.0 eV. For light polarised across c, the ε₂ of the transitions between bands is already over 1 at 0.3 eV, the lowest energy that is looked at, so no onset is given. A clear window, in which it stays under 1 just above the plasmon, is looked for only where the plasmon lies under 5 eV.", "At 633 nm, by axis, ε is −7.0 + 5.8i across c and 13 + 11i along c. Depending on the polarisation, it reflects 66% across c and 40% along c, a contrast of 27 points by the unrounded values.", "Between 0.5 and 5 eV, a small sphere of it in water absorbs with its most prominent peak at 2.92 eV, where its cross-section for each volume is 52 μm² per μm³ and ε is −2.5 + 4.3i for the polarisation that absorbs most. The sphere's plasmon needs ε₁ near −3.5 and a small ε₂.", "From 1.07 eV to 2.00 eV the crystal is hyperbolic: ε₁ is negative for one polarisation and positive for another, and in both larger in size than ε₂. The loss matters least at 1.79 eV, where ε is −12 + 6.8i across c and 11 + 6.5i along c. Its lower end is set by the negative ε₁, and just beyond it ε is −34 + 35i across c. Its upper end is set by the negative ε₁, and just beyond it ε is −5.8 + 5.9i across c."]}, "run_times": {"this_property": ["r²SCAN single point with independent-particle optics (6 atoms, 576 k-points, 100 bands, k·p interpolation between the k-points): 58 s on 4 vCPUs (AMD EPYC)."]}}